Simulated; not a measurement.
{"formula": "CoTh6Cl15", "space_group": "Im-3m", "property": "effective masses", "method": {"name": "r²SCAN+rVV10 without spin–orbit coupling or phonons, as the bare bands' conductivity masses, averaged over each edge's carriers at 300 K", "program": "The DFT code and BoltzTraP2 26.3.1", "known_error": "We have no test on the bands of thorium, whose masses depend strongly on the functional."}, "notes": ["The distance to the next band is the least at one k-point, among the states within 0.1 eV of the edge.", "Spin–orbit coupling splits a degenerate valence top, and in our tests on nine cubic crystals made the holes' density-of-states mass 1.8 times lighter.", "In reality an actinide's 5f bands are much changed by spin–orbit coupling and by correlation, which are left out, so the figures for any edge that is made of them are only a rough guide.", "The remaining notes are on the crystal's structure and ground state.", "With spin–orbit coupling a gap in r²SCAN+rVV10 is usually too narrow, so it needn't be nearer the real one than the gap without."], "caution": "The crystal's structure or ground state is in some doubt; see the notes after the results.", "structure": {"cell": {"a": 11.107}, "sites": [["Co", "2a", 0, 0, 0], ["Th", "12e", 0.2461, 0, 0], ["Cl", "6b", 0, 0.5, 0.5], ["Cl", "24h", 0, 0.2512, 0.2512]], "relaxed_in": "r²SCAN+rVV10", "starting_structure": "a calculated one from the Alexandria database"}, "values": {"electron_mass_mₑ": 2.1, "electron_density_of_states_mass_mₑ": 4.7, "effective_density_of_conduction_states_at_300_K_per_cm3": 2.6e+20, "conduction_bottom_at": "Γ", "distance_to_the_next_conduction_band_eV": 0.0, "hole_mass_mₑ": 1.1, "hole_density_of_states_mass_mₑ": 4.9, "effective_density_of_valence_states_at_300_K_per_cm3": 2.7e+20, "valence_top_at": "Γ", "distance_to_the_next_valence_band_eV": 0.0}, "ground_state": {"method": "r²SCAN+rVV10", "program": "dft", "energy_above_hull_meV_per_atom": 0, "magnetic_order": "none"}, "notes_on_the_results": {"notes": ["Three bands meet at the conduction bottom, to within 5 meV.", "Three bands meet at the valence top, to within 5 meV.", "The remaining notes are on the crystal's structure and ground state.", "At its size, the gap in r²SCAN+rVV10 is typically 20 to 40% too narrow, by our tests, and can be under half the real one."]}, "run_times": {"this_property": ["r²SCAN+rVV10 single point with band energies, 6 runs (22 atoms, 32 k-points): from 9 s (bands at 10 k-points) to 2.4 min (bands at 320 k-points) on 16 vCPUs, summing to 5.9 min.", "r²SCAN+rVV10 single point with band energies (22 atoms, 32 k-points, bands at 1 k-point): 28 s on 4 vCPUs (Intel Xeon).", "BoltzTraP2, band interpolation and Boltzmann transport (22 atoms, 8 bands, 492 irreducible k-points): 11 s on 4 vCPUs (AMD EPYC).", "Together these used 98 vCPU-minutes."]}}